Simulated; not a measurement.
{"formula": "BaMg2RhZn", "space_group": "P4/mmm", "property": "plasma frequency and Fermi velocity", "method": {"name": "r²SCAN", "program": "The DFT code and BoltzTraP2 26.3.1", "known_error": "In our tests on 28 metals, its plasma frequencies missed the measured ones by 13% in the median and were mostly too high, most of all in the magnets Fe and FeSn, at 1.7 and 2.6 times the measured."}, "notes": ["BoltzTraP2 interpolated the bands from 165 irreducible k-points. The sums over the Fermi surface are at 300 K, without spin–orbit coupling. The plasma frequency is Drude's, unscreened. All electrons are taken to have one mean free path λ, which isn't calculated. Correlations that make electrons heavier are left out."], "values": {"plasma_frequency_eV": 4.28, "rms_fermi_velocity_1e5_m_per_s": 5.63, "resistivity_times_mean_free_path_1e-16_ohm_m2": 17.1, "lowest_plasma_frequency_eV": 4.25, "highest_plasma_frequency_eV": 4.34, "resistivity_times_mean_free_path_along_best_axis_1e-16_ohm_m2": 15.6, "resistivity_times_mean_free_path_along_worst_axis_1e-16_ohm_m2": 18.0}, "structure": {"cell": {"a": 5.03, "c": 5.012}, "sites": [["Ba", "1a", 0, 0, 0], ["Mg", "2e", 0, 0.5, 0.5], ["Rh", "1d", 0.5, 0.5, 0.5], ["Zn", "1c", 0.5, 0.5, 0]], "relaxed_in": "r²SCAN", "starting_structure": "a calculated one from the Alexandria database"}, "ground_state": {"method": "r²SCAN", "program": "dft", "energy_above_hull_meV_per_atom": 48, "magnetic_order": "none"}, "notes_on_the_results": {"notes": ["The plasma frequency is 4.25 eV in the ab plane and 4.34 along c, with a root mean square of 4.28. On their own k-mesh, these sums have 0.56 states per eV and atom at the Fermi level.", "The resistivity times λ is 18.0 × 10⁻¹⁶ Ω m² in the ab plane and 15.6 along c, with a harmonic mean of 17.1."]}, "run_times": {"this_property": ["r²SCAN single point with band energies, 3 runs (5 atoms, 360 k-points): from 12 s (bands at 165 k-points) to 18 s (bands at 320 k-points) on 4 vCPUs (AMD EPYC), summing to 43 s.", "BoltzTraP2, band interpolation and Boltzmann transport, 2 runs (5 atoms, 5 bands): 7 s (165 irreducible k-points) and 10 s (70 irreducible k-points) on 4 vCPUs (Intel Xeon).", "Together these used 4.0 vCPU-minutes."]}}